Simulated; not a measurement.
{"step": "Al(CH3CH(CH2)CH3)2F* → Al(CH3CH(CH2)CH3)2* + F*", "abbreviations": {"CH3CH(CH2)CH3": "isobutyl, C4H9"}, "face": "γ-TiAl(110)", "about": "Part of a network of reactions for the thermal atomic layer deposition of TiAl on itself. The slab was cut from the crystal at rev-vdW-DF2's lattice (a = 2.808, c = 4.064 Å), and is 8.4 Å thick, with its lowest 57% of atoms held and Al outermost. Its indices are those of the usual four-atom cell, whose a is √2 times that one. In rev-vdW-DF2 it had the lowest surface energy, by only 1 to 3%, of 8 endings of 5 low-index faces that aren't polar, each in its smallest cell, at chemical potentials midway between those of the film's equilibria with its two neighbouring solids. In rev-vdW-DF2's tests of this slab with Cl, CO and an adatom, a finer k-mesh than the energies' moved an energy of adsorption by up to 0.02 eV (1.3%), a wider cell (where the site was the same) by 0.02 eV (1.4%), and more held layers by 0.09 eV (6.0%), where the percentages are of those energies' mean size. The film is taken to be this form of the crystal, though it may grow in another, or be amorphous. The clean slab has no moment in rev-vdW-DF2, but r²SCAN+rVV10 has a magnetic state that is 5 meV an atom lower, which isn't used.", "method": "Plane-wave PAW DFT in our DFT code. rev-vdW-DF2 made the structures and vibrations, from starts that learned potentials proposed, and r²SCAN+rVV10, optB88-vdW and RPBE are single points on those structures. optB88-vdW is close kin to rev-vdW-DF2, so their agreement shows little, and RPBE has no dispersion, so it binds large fragments too weakly. A star marks what is adsorbed. Each fragment is alone in its cell on a clean face, where a film that grows is crowded and rough. Energies are electronic, with no zero-point energy unless they say so. The slab is Al64Ti48, with its lowest 64 atoms held, in a cell of 1.83 nm² by 27.5 Å, with a dipole correction. Its k-mesh is 2×2 shifted for structures and 2×2 shifted for energies, which are extrapolated from a Gaussian smearing of 0.2 eV. Each energy had a search for lower electronic states. rev-vdW-DF2's also tested for a magnet, and the other methods have spin only where it found one. Wavenumbers are with the slab held still, so by the reduced mass the stretch of a bond to one of its atoms is too low, by up to about half where that atom is much the lighter. Reactants and products are each at their lowest found, and apart, from runs that aren't among those timed here. Free molecules and solids were relaxed in rev-vdW-DF2 too, in cells and meshes of their own, and each method has one cutoff for them and the slab. Atoms count as bonded within 1.22 times the sum of their covalent radii plus 0.1 Å, and hollows of different stacking aren't told apart.", "search": "The learned potential PET-MAD began 18 scans and 40 guesses with the bonds half made, and refined the lowest, which it also tried at 24 other places. Another learned potential climbed from 32 copies of the lowest tops. DFT tried 3 of the lowest paths, and a lower one may exist. Moves between sites and conformers are taken to be faster than the step. One calculator jumped between all these structures, which is the likely cause of any warning on its trajectory's energy.", "known_errors": ["Against 15 barriers of small molecules on Ru, Rh, Ir and NiAl, derived from measurements (three are those of functionals that match molecular beams, one of them RPBE), the mean absolute error was 0.41 eV (46% of the mean size) in rev-vdW-DF2, 0.50 (55%) in r²SCAN+rVV10, 0.35 (39%) in optB88-vdW and 0.16 (18%) in RPBE. On average rev-vdW-DF2 put the 7 from the gas 0.56 eV (77%) too low, the 5 splittings on the surface 0.29 eV (31%) too low and the 3 recombinations 0.28 eV (22%) too high. In rev-vdW-DF2, 29 differences between them of over 0.2 eV (0.87 on average) were 58% off, and 86% had the right sign. So rev-vdW-DF2 missed our pass mark (0.2 eV and 25%, with differences under 50% off and 85% right in sign). RPBE met it. Trends between faces are barely tested. No measured case had a halogen, a precursor or a large ligand, or was on Mo or a silicide.", "In all 26 whole reactions that were checked against tabulated enthalpies (of metal halides, carbonyls and RuO₄), all four methods put the way from the gaseous precursor to the film too far uphill, by a mean 1.6 to 1.9 eV a molecule (47% to 57% of the mean size). Their spread doesn't show this error, and how it's shared among the steps is unknown.", "A random 162 steps were searched again on PET-MAD alone, about three times as hard and from another seed. In rev-vdW-DF2 its top was over 0.1 eV lower (about 14% of a typical barrier) in 24, and that much higher in 11. Only 10 of the lower ones were converged saddles that lead to the products, and those were at most 0.5 eV lower.", "As a test of the program alone, VASP made r²SCAN+rVV10 single points on the same structures for 1099 steps of smaller fragments without spin. Its barriers differed from our DFT code's by a mean 0.004 eV (0.6% of their mean size), and by at most 0.03."], "outcome": "The top is a saddle that was converged on DFT's forces, with a negative curvature along its mode. DFT relaxations from its two sides gave the structures before and after it. Those could stop at 0.05 eV/Å, so either may be a shelf and no true minimum.", "top_above_the_reactants_eV": {"rev-vdW-DF2": 0.58, "r²SCAN+rVV10": 0.7, "optB88-vdW": 0.6, "RPBE": 0.52, "range": "0.18 eV, 30% of their mean size (0.12 eV without RPBE)"}, "top_above_the_free_molecule_eV": {"rev-vdW-DF2": -1.13, "r²SCAN+rVV10": -1.23, "optB88-vdW": -1.17, "RPBE": 0.14, "range": "1.37 eV, 149% of their mean size (0.10 eV without RPBE)", "signs": "differ, but only by RPBE's"}, "reaction_energy_eV": {"rev-vdW-DF2": 0.41, "r²SCAN+rVV10": 0.5, "optB88-vdW": 0.44, "RPBE": 0.42, "range": "0.09 eV, 20% of their mean size (0.09 eV without RPBE)", "signs": "agree"}, "rates": {"about": "By transition-state theory, at kT/h over the highest in free energy of the top and the two sides, with no tunnelling, diffusion or count of equivalent paths. Where two fragments meet, a constant is per site, and is to be multiplied by both coverages. The adsorbate's atoms vibrate harmonically on a rigid slab, with imaginary modes and those under 50 cm⁻¹ raised to that, which understates the entropy of what is loosely bound.", "°C": [200, 300, 400], "forward": {"rev-vdW-DF2_zero_point_change_to_the_top_eV": -0.02, "rev-vdW-DF2_prefactor_over_the_top_at_300_°C_per_s": "9.5e+12", "log10_rate_constant_per_s": {"rev-vdW-DF2": [7.0, 8.1, 8.9], "r²SCAN+rVV10": [5.7, 7.0, 7.9], "optB88-vdW": [6.8, 7.9, 8.7], "RPBE": [7.7, 8.6, 9.3], "range": [2.0, 1.6, 1.4], "range_without_RPBE": [1.3, 1.1, 1.0]}}, "backward": {"rev-vdW-DF2_zero_point_change_to_the_top_eV": 0.0, "rev-vdW-DF2_prefactor_over_the_top_at_300_°C_per_s": "4.5e+12", "log10_rate_constant_per_s": {"rev-vdW-DF2": [10.8, 11.2, 11.4], "r²SCAN+rVV10": [10.5, 10.9, 11.2], "optB88-vdW": [10.9, 11.2, 11.5], "RPBE": [11.6, 11.8, 12.0], "range": [1.1, 0.9, 0.8], "range_without_RPBE": [0.4, 0.3, 0.3]}}, "from_the_gas": {"about": "Of an ideal gas that is trapped at every collision, and then either leaves or takes this step, on 15 sites a nm².", "collisions_per_site_and_s_at_10_Pa": [6400.0, 5800.0, 5300.0], "log10_chance_per_collision": {"rev-vdW-DF2": [0.0, 0.0, 0.0], "r²SCAN+rVV10": [0.0, 0.0, 0.0], "optB88-vdW": [0.0, 0.0, 0.0], "RPBE": [-7.8, -7.5, -7.2], "range": [7.8, 7.5, 7.2], "range_without_RPBE": [0.0, 0.0, 0.0]}}}, "in_rev-vdW-DF2": {"apart": {"Al(CH3CH(CH2)CH3)2F*": "Al to 3 Al and 1 Ti; C to 1 Al; F to 1 Al", "Al(CH3CH(CH2)CH3)2*": "Al to 3 Al and 1 Ti; C to 1 Al", "F*": "F to 2 Al"}, "along_the_path": {"before": {"eV_against_the_top_on_the_structures_mesh": -0.57, "parting_Al1–F28_Å": 1.88, "bonded": "Al to 3 Al and 1 Ti; C to 1 Al; F to 1 Al"}, "top": {"eV_against_the_top_on_the_structures_mesh": 0.0, "parting_Al1–F28_Å": 3.19, "bonded": "Al to 3 Al and 1 Ti; C to 1 Al; F to 1 Al"}, "after": {"eV_against_the_top_on_the_structures_mesh": -0.12, "parting_Al1–F28_Å": 3.54, "bonded": "Al to 3 Al and 1 Ti; C to 1 Al; F to 2 Al"}}, "at_the_top": {"bonds_to_the_slab_Å": {"Al1–Al(s)": [2.57, 2.87, 2.97], "Al1–Ti(s)": [2.71], "C15–Al(s)": [2.23], "F28–Al(s)": [1.77]}, "own_bonds_Å": {"Al1–C2": 2.0, "C2–C5": 1.54, "C5–C7": 1.53, "C5–C11": 1.53, "Al1–C15": 2.26, "C15–C18": 1.54, "C18–C20": 1.53, "C18–C24": 1.53}, "bader_charge_e": -1.48, "bader_charges_e": {"Al1": 1.05, "C2": -0.66, "C5": 0.07, "C7": 0.02, "C11": 0.02, "C15": -0.84, "C18": 0.08, "C20": 0.02, "C24": 0.02, "F28": -0.95}, "work_function_eV": {"clean": 4.27, "with_it": 4.17}, "d_band_centre_of_the_bonded_atoms_when_clean_eV": 1.13, "largest_move_of_a_slab_atom_Å": 0.2, "wavenumbers_cm-1": "114i 37 44 46 57 64 72 83 109 116 132 174 187 202 216 239 243 261 273 305 349 373 378 400 416 447 485 527 622 656 797 800 892 894 924 926 936 941 978 989 1041 1052 1139 1141 1150 1160 1179 1181 1270 1286 1304 1307 1343 1349 1362 1363 1374 1388 1425 1431 1436 1438 1446 1448 1448 1457 2737 2838 2840 2892 2902 2908 2923 2924 2931 2946 2959 2985 2987 2990 2991 2991 2994 3009", "structure_Å": "Al1 0.00 0.00 1.44; C2 0.18 -1.22 3.01; H3 -0.13 -0.70 3.94; H4 -0.55 -2.04 2.88; C5 1.59 -1.80 3.20; H6 1.95 -2.17 2.21; C7 2.59 -0.74 3.68; H8 2.28 -0.34 4.65; H9 3.60 -1.16 3.78; H10 2.66 0.10 2.97; C11 1.58 -3.00 4.15; H12 1.23 -2.71 5.15; H13 0.91 -3.80 3.78; H14 2.59 -3.43 4.26; C15 0.09 2.05 2.37; H16 0.78 2.90 2.14; H17 0.70 1.50 3.12; C18 -1.16 2.63 3.05; H19 -1.86 2.97 2.25; C20 -1.93 1.60 3.87; H21 -2.85 2.05 4.29; H22 -2.24 0.73 3.26; H23 -1.32 1.23 4.71; C24 -0.82 3.87 3.89; H25 -1.72 4.32 4.33; H26 -0.14 3.60 4.71; H27 -0.32 4.64 3.27; F28 -3.11 -0.71 1.60; Ti(s) 0.04 -0.38 -1.25; Al(s) 2.42 0.49 -0.03; Al(s) 0.16 2.22 0.15; Al(s) -2.32 -1.31 0.12"}}, "notes": ["Whatever has over nine atoms other than H is in a wider cell than the rest. Each energy is taken against its own cell's clean slab.", "No barrier was sought between the gas and its adsorbed state."], "run_times": ["a search for a fragment's poses with the learned potential PET-MAD (140 atoms): 1,407 s on 16 vCPUs (AMD EPYC).", "a search for a step's saddles with the learned potential PET-MAD (140 atoms): 1,947 s on 16 vCPUs (AMD EPYC).", "rev-vdW-DF2 search for a saddle and its ends in our DFT code, with the learned potential PET-MAD choosing the steps, 2 runs (140 atoms): 2,250 to 9,077 s each on 16 vCPUs (Intel Xeon).", "rev-vdW-DF2 relaxation of a slab in our DFT code (112 atoms): 58 s on 16 vCPUs (AMD EPYC).", "rev-vdW-DF2 single point on a slab in our DFT code, with a search for lower electronic states, 3 runs (112 to 140 atoms): 32 to 513 s each on 16 vCPUs (AMD EPYC).", "r²SCAN+rVV10 single point on a slab in our DFT code, with a search for lower electronic states, 2 runs (112 to 140 atoms): 96 to 208 s each on 16 vCPUs (AMD EPYC, Intel Xeon).", "optB88-vdW single point on a slab in our DFT code, with a search for lower electronic states, 2 runs (112 to 140 atoms): 53 to 72 s each on 16 vCPUs (AMD EPYC, Intel Xeon).", "RPBE single point on a slab in our DFT code, with a search for lower electronic states, 2 runs (112 to 140 atoms): 35 to 136 s each on 16 vCPUs (AMD EPYC, Intel Xeon).", "searches for saddles and their ends with a learned potential, and not DFT (140 atoms): 43 s on one shared H100.", "rev-vdW-DF2 force constants of an adsorbate by finite differences in our DFT code, 5 runs (140 atoms): 902 to 1,417 s each on 16 vCPUs (AMD EPYC, Intel Xeon)."]}